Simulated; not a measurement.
{"formula": "Ba2Bi3", "space_group": "Immm", "property": "phonon-limited electrical resistivity", "method": {"name": "Harmonic phonons and their coupling to the electrons by linear response in PBEsol, with spin–orbit coupling, and then the Boltzmann equation, whose result our own script scales to the converged plasma energy", "program": "dft", "known_error": "In our tests on 16 heavy metals it gave 0.6 to 1.3 times the measured resistivities, and typically 0.85 times."}, "notes": ["The mesh of phonons stands for a supercell 12 Å wide. The electrons' smearing of 0.4 eV, with which the phonons were calculated, can hide a weak charge-density wave. For the sums over the Fermi surface, the phonons and their coupling were interpolated onto a much denser mesh.", "The resistivity that is given without an axis is the inverse of the conductivity's mean over directions, the mean free path is a mean too, and the plasma energy a root mean square.", "In our tests on 19 superconductors, which were without spin–orbit coupling, λ in PBEsol missed the value inferred from experiment by a factor of 1.4 on average.", "It's in PBEsol since the DFT code's linear response in r²SCAN doesn't take spin–orbit coupling."], "caution": "Some of these results are doubtful; see the notes after them.", "values": {"resistivity_300K_microohm_cm": 82, "resistivity_by_axis_300K_microohm_cm": {"a": 140, "b": 36, "c": 620}, "resistivity_rise_300K_percent_per_K": 0.34, "resistivity_77K_microohm_cm": 19, "resistivity_of_8nm_wire_along_best_of_three_axes_300K_microohm_cm": 42, "current_weighted_mean_free_path_300K_nm": 3.8, "drude_lifetime_300K_fs": 5.6, "electronic_thermal_conductivity_by_wiedemann_franz_300K_W_per_m_K": 8.9, "plasma_energy_eV": 3.3, "plasma_energy_by_axis_eV": {"a": 2.2, "b": 5.1, "c": 1.1}, "root_mean_square_fermi_speed_1e6_m_per_s": 0.59, "states_of_both_spins_at_fermi_level_per_eV_per_atom": 0.44, "electron_phonon_coupling_lambda": 0.66, "transport_electron_phonon_coupling": 0.74, "phonon_energy_below_which_half_of_the_transport_coupling_lies_meV": 6.7, "phonon_energy_below_which_half_of_the_resistivity_at_77K_lies_meV": 6.4}, "structure": {"cell": {"a": 4.79, "b": 7.908, "c": 10.165}, "sites": [["Ba", "4i", 0, 0, 0.2766], ["Bi", "2b", 0, 0.5, 0.5], ["Bi", "4g", 0, 0.2955, 0]], "relaxed_in": "r²SCAN+rVV10", "starting_structure": "a measured one from the Crystallography Open Database"}, "ground_state": {"method": "r²SCAN+rVV10", "program": "dft", "energy_above_hull_meV_per_atom": 0, "magnetic_order": "none"}, "notes_on_the_results": {"notes": ["A separate calculation in r²SCAN, without spin–orbit coupling, found an imaginary harmonic phonon, of 2.7i meV. So the crystal may distort, or its softest phonons may depend much on the method or the meshes, and these values may be well off.", "The values aren't for the structure given, but for the one to which it relaxes again in PBEsol without dispersion forces or spin–orbit coupling, where its volume is 2.5% smaller.", "In μΩ cm, the resistivity is 1207 times the transport coupling, λ_tr, over the square of the plasma energy in eV, times 0.99 for how fully 300 K excites the phonons, and times 0.98 for the rest: the current favours the states that scatter least, and the bands change within kT of the Fermi level. The rise with temperature and the value at 77 K are by Ziman's formula, which at 77 K lay 10 to 80% above the full Boltzmann equation in our tests.", "The wire is a square one along b, the best of three directions at right angles, whose walls scatter every electron diffusely. Wires in other directions may differ: in our two tests on cubic metals, they gave up to 7% more in NiAl, and about twice as much in ReO₃.", "The mean free path isn't scaled to the converged plasma energy, and its convergence with the mesh for the Fermi surface wasn't checked. With an eighth of the points on the mesh for the Fermi surface, the resistivity comes out 4% lower, and changes by up to 6% along single directions, and the wire's differs by 4%. That is usually mostly the coarser mesh's own error, and no error bar. The full mesh's density of states is within 3% of the converged one. The phonons' own mesh wasn't refined. At q = (0, 0.5, 0.5) and q = (0.5, 0.5, 0) in the reciprocal axes of the cell that is given, where a distortion would double the primitive cell, the phonons are merely interpolated, so an instability there could be missed.", "The remaining notes are on the crystal's structure and ground state.", "Learned potentials relaxed some other structures of this formula and put them higher, and DFT didn't calculate them, so one may still be lower."]}, "run_times": {"this_property": ["PBEsol single point (5 atoms, 45 k-points): 4 s on 4 vCPUs (AMD EPYC).", "PBEsol relaxation (5 atoms, 192 k-points, 6 steps): 17 s on 4 vCPUs (AMD EPYC).", "PBEsol relaxation (5 atoms, 540 k-points, 4 steps): 10 s on 16 vCPUs (AMD EPYC).", "PBEsol+SOC DFPT electron–phonon coupling with its ground state, Boltzmann resistivity and Eliashberg equations (5 atoms, 432 k-points, 16-point q-mesh, 8,192-point fine k- and q-mesh): 2.3 h on 60 vCPUs (AMD EPYC).", "Together these used 138 vCPU-hours."]}}